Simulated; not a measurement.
{"formula": "Y5Sc4Mg", "space_group": "P2/m", "property": "magnetic moments under pressure", "method": {"name": "r²SCAN, from cells of slightly less and more volume with the shape and atoms relaxed, at 0 K", "program": "dft", "known_error": "In our tests of r²SCAN on three strongly magnetic metals, the net moment's fall with pressure was within 12% of the measured one in two of them, but three times too small in YFe₂, and in 29 crystals whose d ln m/d ln V was 1 or more, another meta-GGA found no magnetic order in half, and typically differed by a factor of two in the rest."}, "notes": ["The remaining notes are on the crystal's structure and ground state.", "r²SCAN can give a metal moments that are too large, or that the real one lacks, and can choose the wrong order."], "caution": "The crystal's structure or ground state is in some doubt; see the notes after the results.", "structure": {"cell": {"a": 8.09, "b": 3.559, "c": 20.159, "beta": 92.49}, "sites": [["Y", "2m", 0.2089, 0, 0.7182], ["Y", "2m", 0.2252, 0, 0.3128], ["Y", "2m", 0.2628, 0, 0.8964], ["Y", "2m", 0.278, 0, 0.0893], ["Y", "2m", 0.2845, 0, 0.4851], ["Sc", "2n", 0.0404, 0.5, 0.5858], ["Sc", "2n", 0.0507, 0.5, 0.186], ["Sc", "2n", 0.4504, 0.5, 0.6174], ["Sc", "2n", 0.4708, 0.5, 0.2102], ["Mg", "1b", 0, 0.5, 0], ["Mg", "1e", 0.5, 0.5, 0]], "relaxed_in": "r²SCAN", "starting_structure": "a calculated one from the Alexandria database"}, "values": {"log_moment_slope_with_log_volume": 0.56, "hydrostatic_bulk_modulus_GPa": 45.6}, "ground_state": {"method": "r²SCAN", "program": "dft", "energy_above_hull_meV_per_atom": 50, "magnetic_order": "ferromagnetic", "kind_of_order_is_decided_in_this_method": false}, "notes_on_the_results": {"notes": ["With 2% less and more volume (steps of 0.02 in ln V), and the shape and atoms relaxed, in the same magnetic order, the pressure changes by +0.94 and −0.88 GPa, which is a bulk modulus of 45.6 GPa. Each 1% of volume changes a by 0.34%, b by 0.29% and c by 0.37%, and the angles too.", "The integral of the spin density's size, which is 0.55 μB per atom, changes by −1.25% when squeezed and by +0.98% when stretched, so d ln m/d ln V is 0.56. The net moment changes by −0.063 and +0.048 μB per formula unit.", "The remaining notes are on the crystal's structure and ground state.", "The crystal's relaxation began in space group P4/mmm with 10 atoms in the primitive cell, and didn't keep that symmetry.", "The magnetic order is undecided, since the lowest states are too close to rank with confidence."]}, "run_times": {"this_property": ["r²SCAN relaxation in a fixed cell, 9 runs (40 atoms, 84 k-points, spin-polarised): from 4.8 min to 20 min (both of those: 3 steps) on 16 vCPUs, summing to 99 min."]}}